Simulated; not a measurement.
{"formula": "TlCuSe2", "space_group": "I-42d", "property": "relaxed structure and ground state", "method": {"name": "OFR2", "program": "VASP 6.6.1", "in_general": "The crystal is relaxed with density functional theory in VASP, a plane-wave PAW code, using OFR2, a meta-GGA functional that takes the density's Laplacian in place of the orbitals' kinetic energy, with spin. DFT starts from a learned potential's guess (PET-MAD or PET-OMat) where that lies near the starting structure, and from the starting structure too where the guess goes far. A few collinear magnetic orders are tried wherever a moment survives, and the relaxation keeps the starting symmetry unless such an order lowers it. All this is at 0 K, for perfectly ordered crystals, without zero-point energy, spin–orbit coupling, a Hubbard U or long-range dispersion forces. VASP gives the energies, forces and stresses, and our own optimiser moves the atoms and the cell, with the stress corrected for the finite cutoff. In our tests 14 of 17 magnets with up to four atoms gave a result, for 4 to 38 core-hours each, and most larger ones hadn't after three hours on 16 CPUs. Its stress missed its energy's slope by enough to move the volumes of elemental H, Mn and Fe by 4 to 5%, and its forces on Zr were noisy by up to 0.08 eV/Å. Two elements that it doesn't take here converged in it to energies that seem too low by over 0.1 eV per atom, and a compound could do the same.", "caveats": ["In our tests this functional took one or more elements, which it isn't run on, to energies that seem too low by over 0.1 eV per atom. A compound could do the same."]}, "structure": {"cell": {"a": 5.847, "c": 11.76}, "sites": [["Tl", "4a", 0, 0, 0], ["Cu", "4b", 0, 0, 0.5], ["Se", "8d", 0.2984, 0.25, 0.125]], "relaxed_in": "OFR2", "starting_structure": "a measured one from the Crystallography Open Database", "before_relaxation": {"space_group": "I-42d", "cell": {"a": 5.844, "c": 11.623}, "sites": [["Tl", "4a", 0, 0, 0], ["Cu", "4b", 0, 0, 0.5], ["Se", "8d", 0.27, 0.25, 0.125]]}}, "values": {"volume_Å3_per_atom": 25.13, "density_g_per_cm3": 7.04, "formation_energy_eV_per_atom": -0.258, "band_gap_eV": 0.0, "magnetic_order": "none"}, "measured": ["Measured at an unlisted temperature: a = 5.844 Å and c = 11.623 Å (Hahn et al., Zeitschrift für anorganische und allgemeine Chemie 271, 153, 1953; COD 1542209). The relaxed volume is 1.3% larger. In the measured cell, the relaxed fractional coordinates put every atom within 0.17 Å of its measured place. One Tl atom's 4 nearest Se in the measured crystal lie at a mean of 2.60 Å, and in the relaxed one the same atoms lie at a mean of 2.71 Å. One Cu atom's 4 nearest Se in the measured crystal lie at a mean of 2.46 Å, and in the relaxed one the same atoms lie at a mean of 2.38 Å. Either the calculation or the measurement may be at fault, since published coordinates are often much less sure than the cell."], "notes_on_the_results": {"notes": ["Relaxed TlCuSe₂: space group I-42d, 8 atoms in the primitive cell, 25.13 Å³ per atom, 7.04 g/cm³", "Neighbours: Tl has 4 Se at 2.71 Å [TlSe₄ tetrahedron, angles 107 to 114°]. Cu has 4 Se at 2.38 Å [CuSe₄ tetrahedron, angles 104 to 112°]. Se has 2 Cu at 2.38 Å (121° apart) and 2 Tl at 2.71 Å.", "DFT ends in this structure both from the starting structure and from a learned potential's guess.", "Formation energy: −0.258 eV per atom, from hcp Tl (space group P6_3/mmc), fcc Cu (space group Fm-3m) and trigonal Se (space group P3_121).", "Magnetism: no moments. No lower state came from starting with parallel spins.", "Band gap (OFR2): none, or under 0.05 eV, as the valence and conduction bands touch or nearly do. The density of states at the Fermi level, averaged over about 0.1 eV, is 0.06 per eV per atom."]}, "run_times": {"this_calculation": ["VASP, OFR2 single point, 5 runs (8 atoms): from 67 s (147 k-points, light settings) to 2.6 min (147 k-points, spin-polarised, light settings) on 4 vCPUs, summing to 9.6 min.", "The learned potential PET-OMat, finite-difference Hessian to precondition DFT's relaxation, 2 runs (8 atoms): 7 to 8 s each on 4 vCPUs (Intel Xeon).", "VASP, OFR2 relaxation (8 atoms, 5×5×5 k-mesh, 3 steps): 2.4 min on 16 vCPUs (AMD EPYC).", "VASP, OFR2 relaxation (8 atoms, 36 k-points, 4 steps): 4.5 min on 4 vCPUs (AMD EPYC).", "VASP, OFR2 single point with band energies (8 atoms, 245 k-points, bands at 282 k-points): 5.7 min on 16 vCPUs (AMD EPYC).", "Together these used 3.1 vCPU-hours."]}}